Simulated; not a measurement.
{"formula": "SrNb2O4", "space_group": "Pbcm", "property": "point defect", "of": {"defect": "Nb vacancy", "site": ["Nb", "4d", 0.1572, 0.7472, 0.25]}, "method": {"name": "HSE06 supercell at one k-point, with the atoms held where r²SCAN left them after a search in PBEsol, and corrected for its size", "program": "VASP 6.6.1, with our DFT code for the band gap and the permittivities, and pydefect 0.10.1 for the correction", "known_error": "This sort of defect wasn't checked systematically, but donors' levels deeper than 0.1 eV were 0.3 eV from measured ones on average, and anion vacancies' 0.5 eV."}, "notes": ["Each charge's spin was chosen in PBEsol, at a k-point that splits degenerate levels, so a higher one may be the true one.", "The remaining notes are on the crystal's structure and ground state.", "The gap in r²SCAN is typically 20 to 30% too narrow, by our tests."], "caution": "Some of these results are doubtful; see the notes after them.", "values": {"host_band_gap_eV": 1.89, "stable_charges": null, "transition_levels": [{"charges": "+1/0", "above_valence_band_eV": null, "below_conduction_band_eV": null}, {"charges": "0/-1", "above_valence_band_eV": null, "below_conduction_band_eV": null}, {"charges": "-1/-3", "above_valence_band_eV": null, "below_conduction_band_eV": null}]}, "structure": {"cell": {"a": 5.092, "b": 12.537, "c": 5.879}, "sites": [["Sr", "4d", 0.1987, 0.0036, 0.25], ["Nb", "4c", 0.3454, 0.25, 0], ["Nb", "4d", 0.1572, 0.7472, 0.25], ["O", "4d", 0.4876, 0.6461, 0.25], ["O", "4d", 0.4886, 0.8507, 0.25], ["O", "8e", 0.0093, 0.1445, 0.5044]], "relaxed_in": "r²SCAN", "starting_structure": "a calculated one from the Materials Project"}, "ground_state": {"method": "r²SCAN", "program": "our DFT code", "energy_above_hull_meV_per_atom": 0, "magnetic_order": "none"}, "notes_on_the_results": {"notes": ["Charges from +3 to −3 were calculated, in a supercell of 112 atoms whose images lie 11.8 Å apart. There, at one mean-value k-point, away from Γ, VASP relaxed 22 defect structures with PBEsol, and then, with r²SCAN, the best at each charge that the defect held. A relaxation stops, often at its first step in the second functional, once it is predicted to gain under 4 meV more in the first or 8 meV in the second, and that gain is counted. One that runs out of steps may have up to 50 meV left. The size correction (after Kumagai and Oba) uses a static permittivity of 8.0 to 14.1 by axis. Of two sites it is on the one that is lowest at a charge of +1, by 0.24 eV in PBEsol. Its other charges were started only there, and on another site its levels may differ.", "VASP then ran HSE06 on four of the defect's structures and on the perfect cell, with the atoms held. Those are the states that were stable in r²SCAN or might become so, and the hybrid hasn't tested any other charge. The valence-band top is the perfect cell's highest level, moved by r²SCAN's step from its k-point to the true top, and the gap of 1.9 eV is HSE06's by our DFT code.", "As the Fermi level rises through the gap, the defect's charge seems to go from +1 to 0, then −1, then −3. (+1/0) isn't settled, and came out 0.07 eV above the valence-band top and 1.82 eV below the conduction-band bottom. (0/−1) isn't settled, and came out 0.50 eV above the valence-band top and 1.39 eV below the conduction-band bottom. (−1/−3) isn't settled: at a charge of −2, the search for a trapped hole found only one that has at most a quarter of its orbital on any one atom, and whose depth this method can't give. Such a carrier can still be a small polaron that one atom shares with its neighbours. By r²SCAN or r²SCAN+rVV10, with the self-interaction taken out, most that we examined had over two thirds of their orbital on seven atoms. Whatever that state's energy, the charges −1 and −3 cross 1.57 eV above the valence-band top and 0.32 eV below the conduction-band bottom. The charge of −1 may not be stable at all, since the state at a charge of −2 may lie lower.", "Counting from the valence-band top, the study from r²SCAN's energies, in the same gap, has (0/−1) at 0.39 eV; (−1/−3) unsettled at 1.41 eV. Not all of that study's levels are settled.", "At a charge of +1, its 6 nearest O (at first 2.11 to 2.16 Å away) move about 0.15 Å outwards. At a charge of 0, with one unpaired electron and 70% of the atoms' spin on three Nb, its 6 nearest O (at first 2.11 to 2.16 Å away) move about 0.15 Å outwards. At a charge of −1, with two unpaired electrons and 87% of the atoms' spin on six Nb, its 6 nearest O (at first 2.11 to 2.16 Å away) move about 0.15 Å outwards. At a charge of −3, its 6 nearest O (at first 2.11 to 2.16 Å away) move by up to 0.3 Å outwards.", "The study in r²SCAN has these doubts, which the hybrid hasn't tested. Two or more of the vacancy's holes can bond the anions around it in many ways, and the search began from few of those. In our tests on cations' vacancies a wider one lowered some states by over 1 eV, and changed the stable charges of 25 of 38, mostly by adding a positive one low in the gap. So at the charges that hold that many holes the energy may be too high, and a stable charge or a level may be missing or wrong. A separate search, for the crystal's doping limits, found this defect lower, with a formation energy at the valence-band top of 4.51 eV at a charge of −2, though perhaps on another site. So a stable charge or a level may be missing or wrong here."]}, "run_times": {"this_property": ["Our DFT code, r²SCAN single point (28 atoms, 24 k-points): 16 s on 4 vCPUs (Intel Xeon 6975P-C).", "Our DFT code, HSE06 single point with band energies (28 atoms, 64 k-points, bands at 3 k-points): 2.8 min on 32 vCPUs (AMD EPYC).", "Our DFT code, r²SCAN single point with band energies (28 atoms, 64 k-points, bands at 4 k-points): 27 s on 4 vCPUs (AMD EPYC).", "Our DFT code, r²SCAN DFPT Γ-point phonons, permittivity and Born charges with their ground state (28 atoms, 48 k-points, further k-points of its own for the field's response): 2.4 min on 16 vCPUs (AMD EPYC).", "pydefect, finite-size charge corrections, 53 runs: 2 to 6 s each on 4 vCPUs, summing to 2.9 min.", "Its runs, timed or not, include those on the perfect crystal, and the semilocal search for the defect's structures."]}}